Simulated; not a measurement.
{"material": "amorphous SiO₂/largely crystalline HfO₂ with an oxide layer of Sr", "family": "dipole layers between amorphous silica and largely crystalline hafnia", "design": {"dopant": "Sr", "codopant": null, "share": 50}, "added_cations_1e14_per_cm2": {"Sr": 7.26}, "method": "Learned potentials made this structure. NEP89 quenched the two films, and PET-MAD relaxed them, and then, with every mass set to 25 u, melted the middle of the stack at 5000 K, held it at 3200 K for 4.5 ps, cooled it to 1400 K in 9 ps and then to 100 K, and relaxed it. r²SCAN at 500 eV (PAW, Γ point, dipole correction) then relaxed it for up to 12 steps, towards 0.12 eV/Å. Atoms tagged 0 stayed where the potentials put them, and those tagged 2 moved as one body. The undoped stacks' and crystalline oxides' values were calculated beforehand in the DFT code, with the same PAW files. A threshold shift is the vacuum step of a blank, which is the same stack with a layer of HfO₂, less this stack's.", "check_against_measurements": "This method missed its check: for six elements, differences between mean shifts were 0.32 V off, where 0.25 was allowed and predicting no change gives 0.44. That supports a large change's direction, and not its size. The other quantities are unchecked. Measured with Sr alone, in other stacks: the most negative of five caps of unknown dose (Kirsch et al., Applied Physics Letters, 2008), whose shifts were 0.25 to 0.6 V in size (Sivasubramani et al., VLSI Symposium 2007).", "limits": "There is no silicon channel, gate metal or fixed charge, and the layer was put at the interface by hand. The potentials have no explicit long-range electrostatics. PET-MAD's energies favour large dipoles more than r²SCAN's do, so it probably exaggerates differences between layers. The slab's free faces can set its gap. The melt's height is fixed by an assumed volume for each oxide, which the added thickness mostly repeats.", "note": "This is one small glass. Its step scatters from glass to glass by 0.6 to 1.2 V, depending on the layer, so only the mean of many is a prediction. A state's shares are as the DFT code divides it among the atoms, and another division would give other shares.", "zero_of_the_shifts": "The blank only adds HfO₂ to HfO₂, which should shift nothing, yet its vacuum step lies 0.26 ± 0.05 V from that of the stack with no layer, for an unknown cause. So the zero of these shifts is unsure by about that much, and those from the blank were mostly more negative than the measured ones.", "threshold_shift_of_all_cells_V": {"mean": -1.185, "standard_error": 0.085, "cells": 127, "mean_from_the_stack_with_no_layer": -0.909}, "r2SCAN": {"vacuum_step_hafnia_less_silica_eV": -0.16, "slab_gap_eV": 3.894, "highest_filled_state_shares": {"Si": 0.0, "O": 0.95, "Hf": 0.04, "Sr": 0.0}, "lowest_empty_state_shares": {"Si": 0.08, "O": 0.6, "Hf": 0.06, "Sr": 0.26}, "threshold_shift_V": -1.313, "largest_force_left_eV_per_angstrom": 0.066, "dopants": {"Sr": {"effective_coordination_number": 4.71, "oxygen_bond_angstrom": 2.537, "share_of_its_oxygens_on_Si": 0.53, "share_of_its_oxygens_on_Hf": 0.53}}, "Si_O_Si_bridges": 43, "oxygens_on_one_Si": 10, "O_O_bonds": 0}, "structure_from_the_learned_potentials": {"cell_angstrom": [10.5, 10.5, 29.0], "elements": "Si Si O O O O O Si O O Si O O O Si O O O Si O O Si Si O O O O Si O O O O Si O Si O Si O Si O O O O O Si O Si Si Si O O Si Si O O O O O O Si O O O O O Si O Si Si O Si O O O O Hf O Hf Hf Hf O O O O O O Hf Hf Hf O O O Hf Hf Hf O O O O O Hf O O O O Hf Hf O O Hf O Hf O O O Hf Hf O O O Hf Hf O O Hf O Hf Hf O Hf O Hf O O O O O O O O O O O O Sr Sr Sr O Sr O Sr O Sr O O Sr O Sr O O", "tags": "0001110101000000110010010001101100011110110111111000000001011011000101102221221221121121121221121121222211112222121212121211112221221111111122221111111111111111", "positions_angstrom": [[7.484, 8.54, 6.196], [7.099, 0.85, 6.184], [1.597, 6.34, 5.854], [5.764, 3.416, 11.751], [5.261, 6.043, 11.678], [7.894, 7.985, 10.472], [4.735, 9.194, 8.862], [10.296, 9.704, 12.292], [6.748, 2.186, 5.318], [6.398, 0.981, 12.11], [2.865, 2.581, 6.321], [6.34, 3.605, 7.429], [8.898, 7.745, 6.243], [1.711, 3.65, 5.884], [1.023, 4.974, 6.495], [5.766, 0.5, 7.084], [1.168, 6.312, 10.394], [8.919, 3.646, 13.387], [5.43, 6.338, 5.96], [4.28, 2.982, 5.681], [7.924, 2.588, 10.376], [6.027, 9.98, 8.335], [9.657, 0.68, 8.015], [10.424, 2.935, 11.317], [5.428, 6.012, 7.575], [2.886, 7.628, 7.81], [1.308, 4.886, 8.097], [3.097, 6.168, 14.222], [10.4, 5.47, 12.443], [9.919, 5.189, 6.303], [6.904, 10.389, 9.681], [2.353, 6.598, 12.75], [6.574, 5.019, 8.211], [10.076, 2.051, 8.809], [5.82, 3.424, 5.888], [2.859, 1.428, 10.375], [6.404, 2.071, 10.946], [3.822, 4.742, 14.21], [0.956, 6.637, 11.975], [6.456, 7.503, 5.53], [5.299, 1.936, 9.668], [9.651, 4.632, 9.619], [7.07, 8.876, 7.744], [0.219, 8.081, 12.209], [5.134, 4.69, 10.895], [6.386, 4.841, 9.77], [10.369, 3.782, 12.732], [2.437, 0.008, 11.142], [8.246, 9.501, 10.165], [3.097, 2.569, 7.92], [2.08, 8.963, 5.724], [1.762, 10.338, 6.555], [2.645, 7.499, 6.206], [8.332, 1.097, 7.204], [2.472, 10.2, 7.998], [7.482, 9.965, 5.384], [10.321, 6.966, 8.254], [2.702, 9.105, 10.286], [4.007, 6.961, 5.516], [0.38, 5.686, 9.151], [0.846, 0.042, 11.372], [2.395, 1.121, 5.8], [9.383, 9.97, 9.063], [3.808, 3.988, 10.151], [0.201, 0.15, 6.884], [9.241, 6.435, 7.133], [7.943, 5.784, 7.824], [9.48, 2.988, 10.004], [3.154, 8.936, 8.732], [8.838, 10.053, 11.626], [3.745, 2.47, 9.451], [5.884, 4.93, 5.232], [5.592, 4.253, 21.752], [5.594, 7.754, 21.745], [8.12, 0.76, 21.946], [0.399, 7.494, 19.605], [8.117, 7.758, 21.943], [4.336, 0.753, 23.329], [5.503, 0.806, 19.644], [9.585, 4.256, 23.341], [2.866, 7.75, 21.936], [1.898, 7.689, 18.088], [1.288, 9.321, 20.021], [0.345, 0.766, 21.748], [4.204, 2.488, 20.01], [1.598, 5.843, 19.968], [4.337, 4.251, 23.334], [7.866, 2.778, 17.954], [2.67, 9.673, 18.364], [5.626, 2.505, 23.709], [6.635, 4.353, 18.134], [0.341, 4.254, 21.758], [9.586, 7.756, 23.33], [8.137, 6.263, 18.326], [0.068, 4.203, 19.513], [3.186, 2.499, 23.764], [7.079, 6.64, 16.528], [8.142, 2.55, 16.07], [0.377, 9.508, 23.692], [1.832, 6.329, 15.259], [1.754, 9.504, 22.225], [0.343, 7.752, 21.747], [2.87, 0.756, 21.938], [3.187, 9.501, 23.75], [9.34, 7.927, 18.421], [2.665, 2.436, 18.61], [5.296, 4.218, 19.631], [3.426, 9.602, 16.402], [8.436, 6.011, 23.762], [9.589, 0.757, 23.332], [5.596, 0.764, 21.75], [1.75, 2.504, 22.238], [9.542, 5.895, 19.93], [5.625, 9.504, 23.696], [4.169, 7.458, 14.347], [7.002, 6.006, 22.234], [5.13, 0.342, 16.394], [8.117, 4.257, 21.955], [6.558, 1.077, 17.843], [3.187, 6.006, 23.76], [5.425, 7.966, 19.679], [7.004, 9.508, 22.233], [1.494, 2.725, 20.144], [9.232, 4.687, 17.732], [5.477, 7.724, 16.079], [6.741, 2.505, 20.057], [4.334, 7.751, 23.324], [1.749, 6.001, 22.237], [8.438, 9.507, 23.761], [2.863, 5.825, 18.086], [0.376, 6.008, 23.708], [7.002, 2.507, 22.24], [3.966, 3.971, 18.015], [5.992, 9.524, 15.091], [6.724, 9.572, 20.133], [4.035, 0.862, 18.145], [6.819, 6.305, 19.928], [5.56, 8.682, 17.804], [1.502, 0.776, 18.119], [4.738, 1.874, 15.309], [8.438, 2.506, 23.768], [5.625, 6.005, 23.701], [0.378, 2.503, 23.711], [2.866, 4.252, 21.952], [0.1, 4.474, 15.706], [1.89, 8.9, 14.698], [7.89, 5.897, 11.497], [1.449, 4.156, 17.888], [8.225, 1.344, 13.943], [3.216, 10.407, 12.55], [5.455, 4.21, 15.934], [9.443, 2.544, 19.153], [3.439, 2.532, 13.306], [1.094, 3.37, 13.668], [10.299, 10.139, 13.822], [9.906, 0.305, 19.574], [4.227, 6.316, 16.754], [5.277, 9.11, 12.583], [4.282, 6.126, 19.524], [4.059, 9.482, 19.855]]}, "structure_after_r2SCAN": {"cell_angstrom": [10.5, 10.5, 29.0], "elements": "Si Si O O O O O Si O O Si O O O Si O O O Si O O Si Si O O O O Si O O O O Si O Si O Si O Si O O O O O Si O Si Si Si O O Si Si O O O O O O Si O O O O O Si O Si Si O Si O O O O Hf O Hf Hf Hf O O O O O O Hf Hf Hf O O O Hf Hf Hf O O O O O Hf O O O O Hf Hf O O Hf O Hf O O O Hf Hf O O O Hf Hf O O Hf O Hf Hf O Hf O Hf O O O O O O O O O O O O Sr Sr Sr O Sr O Sr O Sr O O Sr O Sr O O", "tags": "0001110101000000110010010001101100011110110111111000000001011011000101102221221221121121121221121121222211112222121212121211112221221111111122221111111111111111", "positions_angstrom": [[7.484, 8.54, 6.196], [7.099, 0.85, 6.184], [1.597, 6.34, 5.854], [5.742, 3.506, 11.722], [5.188, 6.136, 11.587], [7.836, 8.017, 10.452], [4.735, 9.194, 8.862], [10.218, 9.751, 12.214], [6.748, 2.186, 5.318], [6.391, 1.066, 12.032], [2.865, 2.581, 6.321], [6.34, 3.605, 7.429], [8.898, 7.745, 6.243], [1.711, 3.65, 5.884], [1.023, 4.974, 6.495], [5.766, 0.5, 7.084], [1.18, 6.316, 10.385], [8.813, 3.68, 13.19], [5.43, 6.338, 5.96], [4.28, 2.982, 5.681], [7.899, 2.653, 10.299], [6.027, 9.98, 8.335], [9.657, 0.68, 8.015], [10.437, 2.958, 11.233], [5.428, 6.012, 7.575], [2.886, 7.628, 7.81], [1.308, 4.886, 8.097], [3.174, 6.367, 14.077], [10.34, 5.511, 12.396], [9.919, 5.189, 6.303], [6.877, 10.411, 9.663], [2.177, 6.842, 12.798], [6.574, 5.019, 8.211], [10.076, 2.051, 8.809], [5.82, 3.424, 5.888], [2.827, 1.463, 10.344], [6.393, 2.18, 10.909], [3.786, 4.908, 13.914], [0.849, 6.714, 11.93], [6.456, 7.503, 5.53], [5.282, 2.0, 9.646], [9.638, 4.658, 9.578], [7.07, 8.876, 7.744], [0.03, 8.115, 12.058], [5.088, 4.757, 10.858], [6.365, 4.871, 9.761], [10.3, 3.81, 12.624], [2.374, 0.051, 11.105], [8.212, 9.521, 10.138], [3.097, 2.569, 7.92], [2.08, 8.963, 5.724], [1.762, 10.338, 6.555], [2.645, 7.499, 6.206], [8.332, 1.097, 7.204], [2.472, 10.2, 7.998], [7.482, 9.965, 5.384], [10.321, 6.966, 8.254], [2.704, 9.135, 10.283], [4.007, 6.961, 5.516], [0.38, 5.692, 9.146], [0.778, 0.052, 11.269], [2.395, 1.121, 5.8], [9.362, 9.959, 9.038], [3.766, 4.024, 10.138], [0.201, 0.15, 6.884], [9.241, 6.435, 7.133], [7.943, 5.784, 7.824], [9.459, 3.024, 9.955], [3.154, 8.936, 8.732], [8.764, 10.131, 11.575], [3.726, 2.505, 9.443], [5.884, 4.93, 5.232], [5.464, 4.717, 21.306], [5.466, 8.217, 21.3], [7.991, 1.223, 21.5], [0.326, 7.943, 19.148], [7.988, 8.222, 21.497], [4.207, 1.217, 22.884], [5.383, 1.255, 19.231], [9.457, 4.719, 22.895], [2.737, 8.214, 21.49], [1.784, 8.177, 17.571], [1.18, 9.783, 19.571], [0.216, 1.23, 21.302], [4.094, 2.971, 19.556], [1.493, 6.287, 19.446], [4.208, 4.715, 22.889], [7.783, 3.194, 17.742], [2.532, 10.14, 17.942], [5.497, 2.969, 23.263], [6.521, 4.769, 17.73], [0.213, 4.717, 21.312], [9.457, 8.22, 22.884], [8.077, 6.705, 17.968], [-0.012, 4.655, 19.141], [3.058, 2.963, 23.318], [7.255, 6.933, 16.0], [8.358, 2.782, 15.921], [0.249, 9.972, 23.246], [2.084, 6.477, 15.328], [1.625, 9.968, 21.779], [0.215, 8.216, 21.302], [2.741, 1.22, 21.493], [3.058, 9.965, 23.304], [9.26, 8.379, 17.977], [2.556, 2.885, 18.174], [5.125, 4.739, 19.173], [3.416, 9.958, 16.042], [8.307, 6.475, 23.317], [9.46, 1.221, 22.887], [5.468, 1.227, 21.304], [1.621, 2.967, 21.792], [9.448, 6.386, 19.53], [5.497, 9.968, 23.251], [4.234, 7.654, 14.039], [6.873, 6.47, 21.789], [5.131, 0.614, 16.062], [7.989, 4.72, 21.509], [6.497, 1.459, 17.467], [3.059, 6.47, 23.315], [5.296, 8.368, 19.243], [6.876, 9.972, 21.787], [1.404, 3.175, 19.716], [9.091, 5.044, 17.467], [5.642, 7.999, 15.692], [6.627, 2.937, 19.631], [4.206, 8.214, 22.879], [1.621, 6.464, 21.791], [8.31, 9.97, 23.315], [2.725, 6.241, 17.42], [0.248, 6.472, 23.263], [6.873, 2.971, 21.794], [3.829, 4.408, 17.527], [6.057, 9.842, 14.72], [6.595, 10.034, 19.707], [3.936, 1.298, 17.706], [6.696, 6.725, 19.504], [5.697, 9.004, 17.374], [1.37, 1.243, 17.636], [4.879, 2.14, 14.935], [8.309, 2.97, 23.323], [5.497, 6.468, 23.256], [0.249, 2.967, 23.266], [2.738, 4.716, 21.506], [-0.244, 4.332, 15.525], [1.834, 9.021, 14.594], [7.818, 5.95, 11.55], [1.308, 4.518, 17.461], [8.096, 1.328, 13.925], [3.123, 10.498, 12.521], [5.483, 4.466, 15.552], [9.324, 2.983, 18.955], [3.325, 2.64, 13.155], [1.002, 3.399, 13.582], [10.258, 10.176, 13.739], [9.748, 0.703, 19.144], [4.42, 6.64, 16.411], [5.262, 9.299, 12.337], [4.138, 6.603, 19.016], [3.96, 9.893, 19.35]]}, "run_times": ["melt and quench of 2 cells with the learned potential PET-MAD, 64 runs (160 atoms): 2,060 to 5,392 s each on 4 vCPUs (AMD EPYC, Intel Xeon).", "r²SCAN relaxation, 127 runs (160 atoms): 83 to 706 s each on 16 vCPUs (AMD EPYC, Intel Xeon).", "HSE06 single point, 4 runs (160 atoms): 406 to 810 s each on 16 vCPUs (AMD EPYC, Intel Xeon)."]}